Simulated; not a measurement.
{"formula": "Na2CaNpF8", "space_group": "I-4m2", "property": "relaxed structure and formation energy", "method": {"name": "r²SCAN+U (U = 1 eV on Np)", "program": "dft", "known_error": "On 18 oxides and halides of Np and Pu in our tests, each left out of the fit of its elements' energies, it missed measured formation enthalpies by 0.04 eV per atom on average, but, partly against estimated enthalpies, it put some halides 0.05 to 0.27 too low."}, "notes": ["A learned potential took the relaxation's first steps, and DFT finished it. No distortion of lower symmetry was looked for, except any that an order of spins or orbitals brings, so the crystal may be unstable against one.", "The values with spin–orbit coupling rest on a further run, with no atom moved and the spins started along c. All the others leave it out.", "The hull is built from a list of measured and predicted phases of these elements, in the same method. Most of those were relaxed by a learned potential and then loosely by DFT, which in a few left the potential's cell as it was.", "The energies of the metals with a U, and of O₂, F₂ and Cl₂, each have a shift that is fitted to measured formation enthalpies.", "In our tests on halides, partly against estimated enthalpies, the method favoured trivalent Np too much, by up to 0.25 eV per atom, which bears on the energy above the hull.", "A label such as Na1 counts that element's sites, in the structure's order.", "The formation energy is relative to bcc Na, fcc Ca, Np's fitted energy and F₂'s fitted energy.", "Our list of phases has no other structure of this formula, so none was compared.", "The moments on neptunium are the spins alone, without the orbital moment, which opposes the spin and is usually as large or larger. The real moments on neptunium, and their order, may be quite different, or they may vanish.", "Neptunium has no stable isotope, so this crystal is radioactive.", "The formation energy isn't corrected for spin–orbit coupling.", "In our tests on NpO₂ and PuO₂, the gap in r²SCAN+U was 0.9 to 1.4 eV too narrow (against the measured gaps in McCleskey et al., J. Appl. Phys. 113, 013515, 2013).", "With spin–orbit coupling a gap in r²SCAN+U is usually too narrow, so it needn't be nearer the real one than the gap without.", "r²SCAN+U can choose the wrong magnetic order, or give one to a crystal that really has none."], "caution": "Some of these results are doubtful; see the notes after them.", "values": {"formation_energy_eV_per_atom": -3.761, "energy_above_hull_meV_per_atom": 0, "band_gap_eV": 2.62, "gap_is_direct": false, "least_direct_gap_eV": 2.63, "density_g_per_cm3": 4.88, "volume_Å3_per_atom": 13.46, "magnetic_order": "ferromagnetic", "kind_of_order_is_decided_in_this_method": false, "net_moment_μB_per_formula_unit": 3.0, "band_gap_with_spin_orbit_eV": 2.39, "dimensions_of_bonding": 3, "is_polar": false, "nearest_neighbours_Å": {"Np–F": 2.27, "Ca–F": 2.35, "Na–F": 2.4}, "neighbours": {"Na1": "8 F at 2.40 Å [NaF₈ cube]", "Na2": "8 F at 2.41 Å [NaF₈ cube]", "Ca": "8 F at 2.35 Å [CaF₈ cube]", "Np": "8 F at 2.27 Å [NpF₈ cube]", "F": "1 Np at 2.27 Å, 1 Ca at 2.35 Å and 2 Na at 2.40 and 2.41 Å"}, "shortest_distances_of_other_pairs_Å": {"Na–Na": 3.85, "Na–Ca": 3.85, "Na–Np": 3.85, "Ca–Np": 3.85}, "lowest_mixture_of_other_formulas": [{"formula": "Na2NpF6", "space_group": "Immm", "share_of_atoms": 0.75, "formation_energy_eV_per_atom": -3.584, "structure_is_from": "our own calculations"}, {"formula": "CaF2", "space_group": "Fm-3m", "share_of_atoms": 0.25, "formation_energy_eV_per_atom": -4.259, "structure_is_from": "the Materials Project"}], "energy_above_that_mixture_meV_per_atom": -9}, "structure": {"cell": {"a": 5.455, "c": 10.857}, "sites": [["Na", "2a", 0, 0, 0], ["Na", "2c", 0, 0.5, 0.25], ["Ca", "2b", 0, 0, 0.5], ["Np", "2d", 0, 0.5, 0.75], ["F", "16j", 0.2355, 0.2564, 0.628]], "relaxed_in": "r²SCAN+U (U = 1 eV on Np)", "before_relaxation": {"source": "a calculated one from the Alexandria database", "space_group": "I-4m2", "cell": {"a": 5.536, "c": 10.973}, "sites": [["Na", "2a", 0, 0, 0], ["Na", "2c", 0, 0.5, 0.25], ["Ca", "2b", 0, 0, 0.5], ["Np", "2d", 0, 0.5, 0.75], ["F", "16j", 0.2328, 0.2581, 0.6286]]}}, "notes_on_the_results": {"notes": ["Another state ties with parallel spins, which are shown by convention.", "The lowest orders that were compared lie within 1 meV per magnetic atom of each other, so in this method the crystal would order only below about 10 K, if at all, unless other pairs of spins couple more strongly.", "Through its 8 F, each Na shares edges with 4 Na, 4 Ca and 4 Np. Through its 8 F, Ca shares edges with 8 Na and 4 Np. Through its 8 F, Np shares edges with 8 Na and 4 Ca.", "The relaxed crystal is itself among the listed phases, one from Alexandria.", "The magnetic order is undecided, since the lowest states are too close to rank with confidence.", "Occupations of the f shells' natural orbitals, out of 1 for each spin, with U = 1 eV on Np: Np, majority 1.00 × 3, 0.11, 0.06 × 3 and minority 0.11, 0.05 × 3, 0.03 × 3. These 5f orbitals are found without spin–orbit coupling, which would mix them, so the real states are combinations of them.", "The electrons with a U may settle in several states, and this is the lowest that a search found in this cell.", "The band gap is indirect, from the zone-boundary point k = (0.5, 0.5, 0) to the zone-boundary point k = (0.5, 0, 0.5). Both edges of the gap belong to the majority spin. The least direct gap within one spin lies at the zone-boundary point k = (0.5, 0, 0.5). Here k is in the reciprocal axes of the conventional cell."]}, "run_times": {"relaxation_and_ground_state": ["The learned potential PET-OMat, first guess at the structure, which DFT may not use (12 atoms): 9 s on 4 vCPUs (AMD EPYC).", "r²SCAN+U single point, 13 runs: from 7 s (12 atoms, 36 k-points, light settings) to 38 s (24 atoms, 32 k-points, spin-polarised, light settings) on 4 vCPUs (AMD EPYC), summing to 3.9 min.", "r²SCAN+U single point (24 atoms, 128 k-points, spin-polarised): 43 s on 16 vCPUs (Intel Xeon).", "r²SCAN+U search for the lowest filling of the orbitals, 2 runs (12 atoms, 16 k-points, spin-polarised, light settings): 6 to 8 s each on 4 vCPUs (AMD EPYC).", "r²SCAN+U relaxation (12 atoms, 75 k-points, spin-polarised, 5 steps): 51 s on 4 vCPUs (AMD EPYC).", "r²SCAN+U single point with band energies, 2 runs (12 atoms, 256 k-points, spin-polarised): 13 s (bands at 50 k-points) and 34 s (bands at 62 k-points) on 16 vCPUs (AMD EPYC).", "r²SCAN+U single point with band energies (12 atoms, 36 k-points, bands at 11 k-points, spin-polarised): 16 s on 4 vCPUs (AMD EPYC).", "r²SCAN+U+SOC single point with band energies (12 atoms, 36 k-points, bands at 11 k-points): 55 s on 4 vCPUs (AMD EPYC).", "r²SCAN+U+SOC single point with band energies (12 atoms, 36 k-points, with a search for the band edges over many further k-points): 1.7 min on 16 vCPUs (Intel Xeon).", "Together these used 77 vCPU-minutes."]}}